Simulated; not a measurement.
{"formula": "SrCaCdBiAs", "space_group": "Cmc2_1", "property": "orbital make-up of the electronic states", "method": {"name": "r²SCAN+rVV10, with Löwdin's projections of the states", "program": "our DFT code", "known_error": "In our tests on 61 crystals, our DFT code and VASP agreed within 0.05 eV on a centre and 1 point on a share nine times in ten, but another choice of orbitals often changes a share by 10 to 60% of itself, and typically moves a centre by 0.1 eV, or by 0.3 for an early metal's d and 0.7 for a metal's p."}, "notes": ["Our DFT code projects the states on free atoms' orbitals, made orthogonal by Löwdin's method, and our own script averages over energy, so counts and shares are approximate.", "A shell's centre is the mean energy of the middle 80% of its filled states, over all its element's atoms, and its marks are the means around their 10% and 90% points. Its count includes its share of the bonds, so a formally empty shell has one too.", "In our tests against measurement (in arXiv:1505.05245 and arXiv:2007.11150), r²SCAN put the d states of Zn and Cd 1.6 to 3.2 eV too high.", "Energies are from the valence-band top, and states are counted down to −17 eV. A shell may have gaps between its marks, so its centre is a mean and needn't be a level. Weight in a distant band can pull a mark far out, and the centre too.", "The shares of the highest filled and the lowest empty state are means over any states that are degenerate with them. Those within 0.3 eV can differ, since a flatter band nearby can outweigh that state.", "The rest of the states lies in shells that aren't named, such as most elements' outer s, or in no orbital, as between the atoms. Most metals' empty p shells aren't projected on, so their neighbours' counts and shares take in part of that weight.", "The empty d shells of Sr and Ca are projected on for the shares, and not for the counts.", "The d shells of Sr and Ca are wide enough to take in part of the neighbours' states, so their weight in the filled states can be too high.", "These states are calculated without spin–orbit coupling, which would split Bi 6p, and could mix or swap the make-up of the band edges.", "The remaining notes are on the crystal's structure and ground state.", "The ground state's two gaps alone don't show whether spin–orbit coupling has inverted the bands.", "Without spin–orbit coupling, the gap in r²SCAN+rVV10 of a compound of Pb, Bi or Po can be far wider than the real one, as it is in PbTe and Bi₂Te₃.", "With spin–orbit coupling a gap in r²SCAN+rVV10 is usually too narrow, unless the bands are inverted, so it needn't be nearer the real one than the gap without."], "structure": {"cell": {"a": 4.53, "b": 18.094, "c": 7.138}, "sites": [["Sr", "4a", 0, 0.1868, 0], ["Ca", "4a", 0, 0.0203, 0.2969], ["Cd", "4a", 0, 0.4073, 0.1361], ["Bi", "4a", 0, 0.1754, 0.5054], ["As", "4a", 0, 0.4433, 0.5135]], "relaxed_in": "r²SCAN+rVV10", "starting_structure": "a calculated one from the Open Quantum Materials Database"}, "values": {"filled_shells": {"Cd 4d": {"electrons_per_atom": 10.0, "centre_eV": -9.25, "lower_mark_eV": -9.7, "upper_mark_eV": -8.9}, "Bi 6s": {"electrons_per_atom": 1.8, "centre_eV": -10.86, "lower_mark_eV": -11.3, "upper_mark_eV": -8.1}, "Bi 6p": {"electrons_per_atom": 4.7, "centre_eV": -2.05, "lower_mark_eV": -4.0, "upper_mark_eV": -1.0}, "As 4s": {"electrons_per_atom": 1.8, "centre_eV": -10.72, "lower_mark_eV": -11.2, "upper_mark_eV": -7.7}, "As 4p": {"electrons_per_atom": 4.8, "centre_eV": -2.42, "lower_mark_eV": -4.4, "upper_mark_eV": -1.3}}, "shares_within_0.3_eV_of_the_valence_band_top_percent": {"Bi 6p": 63, "As 4p": 23, "Sr 4d": 5, "Ca 3d": 4, "Cd 4d": 2, "the rest": 3}, "shares_within_0.3_eV_of_the_conduction_band_bottom_percent": {"Ca 3d": 44, "Sr 4d": 28, "Bi 6p": 4, "As 4p": 3, "Bi 6s": 2, "As 4s": 1, "the rest": 18}, "shares_of_the_highest_filled_state_percent": {"Bi 6p": 69, "As 4p": 22, "Sr 4d": 3, "Cd 4d": 2, "Ca 3d": 2, "the rest": 3}, "shares_of_the_lowest_empty_state_percent": {"Ca 3d": 15, "Bi 6s": 14, "Sr 4d": 14, "Bi 6p": 8, "As 4p": 5, "As 4s": 5, "the rest": 38}}, "ground_state": {"method": "r²SCAN+rVV10", "program": "our DFT code", "energy_above_hull_meV_per_atom": 0, "magnetic_order": "none"}, "run_times": {"this_property": ["Our DFT code, r²SCAN+rVV10 single point with density of states, 2 runs (10 atoms, 196 k-points, 1,352-point k-mesh for the density of states): 2.3 to 2.5 min each on 16 vCPUs (Intel Xeon).", "Of these, the runs added for the analysis of the shells (methods run: r²SCAN+rVV10) used 36 vCPU-minutes.", "Of these, the runs added for the analysis of the band edges (methods run: r²SCAN+rVV10) used 39 vCPU-minutes.", "A calculation may also rest on runs that weren't added for it."]}}